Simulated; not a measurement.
{"formula": "Rb2ZnF4", "space_group": "I4/mmm", "property": "relaxed structure and formation energy", "method": {"name": "r²SCAN", "program": "dft", "known_error": "On oxides and halides in our tests, it missed measured formation enthalpies by 0.07 eV per atom and volumes by 1% on average. Its competing phases and elements may have used any of our builds. Put on one zero, their energies agreed within 0.13 meV per atom in nine of ten, but about one magnetic run in fifty ended in another state."}, "notes": ["A learned potential took the relaxation's first steps, and DFT finished it. No distortion of lower symmetry was looked for, except any that an order of spins or orbitals brings, so the crystal may be unstable against one.", "The hull is built from a list of measured and predicted phases of these elements, in the same method. Most of those were relaxed by a learned potential and then loosely by DFT, which in a few left the potential's cell as it was.", "A label such as F1 counts that element's sites, in the structure's order.", "The formation energy is relative to bcc Rb, hcp Zn and F₂ molecules.", "The relaxed crystal is itself among the listed phases, one from the Materials Project.", "The gap of a halide in r²SCAN is typically 25 to 35% too narrow, by our tests."], "structure": {"cell": {"a": 4.131, "c": 13.675}, "sites": [["Rb", "4e", 0, 0, 0.3538], ["Zn", "2a", 0, 0, 0], ["F", "4c", 0, 0.5, 0], ["F", "4e", 0, 0, 0.147]], "relaxed_in": "r²SCAN", "before_relaxation": {"source": "a calculated one from the Materials Project", "space_group": "I4/mmm", "cell": {"a": 4.123, "c": 13.683}, "sites": [["Rb", "4e", 0, 0, 0.353], ["Zn", "2a", 0, 0, 0], ["F", "4c", 0, 0.5, 0], ["F", "4e", 0, 0, 0.1477]]}}, "values": {"formation_energy_eV_per_atom": -2.856, "energy_above_hull_meV_per_atom": 0, "cohesive_energy_eV_per_atom": 3.78, "band_gap_eV": 5.16, "gap_is_direct": false, "least_direct_gap_eV": 6.41, "density_g_per_cm3": 4.44, "volume_Å3_per_atom": 16.67, "magnetic_order": "none", "dimensions_of_bonding": 3, "is_polar": false, "nearest_neighbours_Å": {"Zn–F": 2.01, "Rb–F": 2.83}, "neighbours": {"Rb": "9 F (1 at 2.83, 4 at 2.87 and 4 at 2.92 Å)", "Zn": "6 F (2 at 2.01 and 4 at 2.07 Å) [ZnF₆ octahedron]", "F1": "2 Zn at 2.07 Å (180° apart) and 4 Rb at 2.87 Å", "F2": "1 Zn at 2.01 Å and 5 Rb (1 at 2.83 and 4 at 2.92 Å)"}, "shortest_distances_of_other_pairs_Å": {"Rb–Zn": 3.54, "Rb–Rb": 4.0}, "lowest_mixture_of_other_formulas": [{"formula": "Rb3Zn2F7", "space_group": "I4/mmm", "share_of_atoms": 0.857, "formation_energy_eV_per_atom": -2.84, "structure_is_by_analogy": true}, {"formula": "RbF", "space_group": "Fm-3m", "share_of_atoms": 0.143, "formation_energy_eV_per_atom": -2.87, "structure_is_from": "the Materials Project"}], "energy_above_that_mixture_meV_per_atom": -11}, "notes_on_the_results": {"notes": ["Through its 6 F, Zn shares corners with 4 Zn (Zn–F–Zn 180°). That count leaves out Rb.", "Learned potentials relaxed some other structures of this formula and put them higher, and DFT didn't calculate them. The nearest are in space groups Pna2_1 and Pnma, and are estimated to lie about 70 and 70 meV per atom higher.", "No moments survive from a start with parallel spins.", "The band gap is indirect, from the zone-boundary point k = (0.5, 0.5, 0) to Γ. The least direct gap lies at a point near k = (0.05, 0.01, 0). Here k is in the reciprocal axes of the conventional cell."]}, "run_times": {"relaxation_and_ground_state": ["r²SCAN single point, 2 runs (7 atoms): 4 s (72 k-points, spin-polarised) and 6 s (400 k-points) on 4 vCPUs (AMD EPYC 9R45).", "r²SCAN relaxation (7 atoms, 72 k-points, 4 steps): 10 s on 4 vCPUs (Intel Xeon Platinum 8488C).", "r²SCAN single point with band energies, 3 runs (7 atoms, 72 k-points): from 4 s (bands at 7 k-points) to 10 s (bands at 54 k-points) on 4 vCPUs (Intel Xeon), summing to 18 s.", "Together these used 2.5 vCPU-minutes."]}}